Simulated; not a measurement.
{"formula": "In2GeS4", "space_group": "C2/m", "property": "large polarons", "method": {"name": "r²SCAN, by Fröhlich's model and Feynman's solution of it, from the band masses, the Born charges and the vibrations at Γ", "program": "dft", "known_error": "In our tests on six simple semiconductors and halides, the electrons' coupling lay within 20% of the value that follows from measurements in five (listed by Devreese, arXiv:cond-mat/0004497) and was half of it in CuCl (whose measured phonon we took from memory), and holes, edges of d or f bands and compounds of Pb, Bi or Po weren't tested."}, "notes": ["Spin–orbit coupling is left out. Where an edge is made of the levels of In, other than s levels, it can change that carrier's mass severalfold, and the other values change with the mass.", "Masses are in electron masses, at the polar phonons' energy from each band edge, and α is the Fröhlich coupling. The model leaves out short-range forces, which can trap a carrier whatever its α.", "Here k is in the reciprocal vectors of the cell that is given."], "caution": "Some of these results are doubtful; see the notes after them.", "values": {"electron_frohlich_coupling": null, "electron_polaron_binding_meV": null, "electron_polaron_mass_m_e": null, "hole_frohlich_coupling": null, "hole_polaron_binding_meV": null, "hole_polaron_mass_m_e": null, "mean_longitudinal_polar_phonon_meV": null}, "structure": {"cell": {"a": 13.735, "b": 3.85, "c": 6.51, "beta": 114.57}, "sites": [["In", "4i", 0.2741, 0, 0.2865], ["Ge", "2a", 0, 0, 0], ["S", "4i", 0.1263, 0, 0.4474], ["S", "4i", 0.3612, 0, 0.007]], "relaxed_in": "r²SCAN", "starting_structure": "a calculated one from the Alexandria database"}, "ground_state": {"method": "r²SCAN", "program": "dft", "energy_above_hull_meV_per_atom": 80, "magnetic_order": "none"}, "notes_on_the_results": {"notes": ["A vibration at Γ is imaginary, at 79i cm⁻¹, so the crystal would distort. That vibration's kinetic energy is 71% S and 21% Ge.", "ε∞ is 10.17. What follows is for the undistorted crystal, and leaves out any vibration that stays imaginary with the long wave's own field. By the others, 1/ε∞ − 1/ε₀, as a mean over directions, is 0.145, which is over 1/ε∞, as it can be only in an unstable crystal. The longitudinal polar modes that screen most lie between 2 and 38 meV. One mean stands for them only roughly. Of all this, only ε∞ counts as a value.", "Electrons, at the zone-boundary point k = (0.5, 0.5, −0.5): the conductivity mass is 0.25, and α uses ⟨√m⟩² = 0.29. Summed over the polar modes, α is 2.91, and with a mean phonon of 13 meV the length √(ħ/2mω) is 32.0 Å. The polaron is bound by 38.8 meV, and its mass is 0.55. With the band's anisotropy, the coupling is taken to add to the polaron's mass as α = 3.58 would in a round band. By direction and band, the masses run from about 0.12 to 0.78 or more, so one mass stands for them only roughly. Another valley at a point near k = (0.26, 0, −0.03), 0.08 eV further from the gap, is left out. None of these numbers for the electrons counts as a value, since the crystal would distort.", "Holes, at a point near k = (0, 0.22, 0.5): the conductivity mass is 0.39, and α uses ⟨√m⟩² = 0.48. Summed over the polar modes, α is 3.99, and with a mean phonon of 12 meV the length √(ħ/2mω) is 25.7 Å. The polaron is bound by 50.5 meV, and its mass is 1.5. With the band's anisotropy, the coupling is taken to add to the polaron's mass as α = 5.02 would in a round band. By direction and band, the masses run from about 0.24 to 3.1 or more, so one mass stands for them only roughly. None of these numbers for the holes counts as a value, since the crystal would distort, and since in r²SCAN another valley at the zone-boundary point k = (1, 0, −0.5), or a flat stretch of the band, lies within 0.05 eV of their edge, and the model leaves that out.", "With so narrow a calculated gap, ε∞ and a light band's mass can be far off, and the polarons' values with them.", "The remaining notes are on the crystal's structure and ground state.", "Another structure of this formula, one built by analogy with a form of PbIn₂S₄, in space group Pnma, lies 38 meV per atom below the crystal.", "At its size, the gap in r²SCAN is typically 20 to 40% too narrow, by our tests, and can be under half the real one."]}, "run_times": {"this_property": ["r²SCAN DFPT Γ-point phonons, permittivity and Born charges with their ground state (7 atoms, 144 k-points, 576-point k-mesh for the density and further k-points of its own for the field's response): 58 s on 16 vCPUs (AMD EPYC).", "r²SCAN single point with band energies, 2 runs (7 atoms, 144 k-points): 7 s (bands at 189 k-points) and 10 s (bands at 197 k-points) on 16 vCPUs (AMD EPYC).", "r²SCAN single point with band energies, 6 runs (7 atoms, 144 k-points): from 8 s (bands at 17 k-points) to 10 s (bands at 20 k-points) on 4 vCPUs (AMD EPYC), summing to 51 s.", "Together these used 23 vCPU-minutes."]}}